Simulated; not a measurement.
{"pair": "B–Ir", "atomic_numbers": [5, 77], "series": ["Short-range repulsion between B and another atom", "Short-range repulsion between Ir and another atom"], "about": "The energy of two neutral atoms as they're pushed together, over that of the separate atoms in the same method. It sets how an ion scatters and slows in plasma etching, sputtering and implantation. Each value is that of the lowest electronic state found with the nuclei at rest. A real collision can be too fast to stay in that state, and can eject electrons, and in a solid the neighbours change the last few eV.", "method": "All-electron calculations in PySCF, spin-unrestricted, with scalar relativity (spin-free X2C), Gaussian nuclei, density fitting and no spin–orbit coupling. The basis is Dyall's uncontracted all-electron triple-zeta one, to which we added even-tempered diffuse functions, and d and f functions in its gaps. It has no counterpoise correction. Of the functionals, r²SCAN is the main one, and only ωB97M-V has a term for dispersion.", "search": "At each distance r²SCAN searched the spins and the numbers of filled σ, π, δ and φ orbitals, in the like double-zeta basis, with real orbitals and the symmetry C2v. It moved one electron at a time, tried the neighbouring distances' configurations and orbitals, and tried opposite spins on the two atoms. The other methods ranked up to twelve of its configurations within 2 eV of its lowest, in that basis. Its own lowest few and each of theirs were then run in the triple-zeta basis, where each method gives its lowest. They all start from r²SCAN's orbitals, so they can miss a state that it puts higher or lacks, as where Hartree–Fock would part the two spins further, or slide into another of the same symmetry. No solution's stability was tested, so one may be a saddle point, and too high. For each free atom, up to eight within 2 eV were run in every method. A d-block atom was also run from every high-spin filling of its s and d orbitals, and of their hybrids. Under about 100 eV, Hartree–Fock then made a like search of its own for the pair, and gives the lower of its two results. MP2 and CCSD(T) weren't run on that search's states.", "correlated_methods": "CCSD(T) is unrestricted MP2 in the triple-zeta basis, plus the difference between CCSD(T) and MP2 in the double-zeta one, without its highest empty orbitals. For the pair it's the lowest over the configurations that are lowest in r²SCAN, ωB97M-V or MP2. A run with an amplitude over 0.6 has broken down, and isn't counted, for the pair or for an atom. CCSD(T) also needs the same Hartree–Fock determinant in both bases. So under 100 eV it isn't given where a jump in the difference between their MP2 correlation energies suggests otherwise, as at about 0.2% of points. MP2 and CCSD(T) correlate the outer 36 of the 82 electrons, and are given only at distances where a gap still lies between those and the rest. In MP2 tests of four heavy pairs that freeze shallow shells, that raised the repulsion by up to 4% at 20 to 110 eV, and by up to 16% at a few eV.", "formulas": "ZBL, Kr–C and Molière aren't calculations of this pair. They're the general screened Coulomb formulas that simulators of sputtering and implantation use, with the last two on Firsov's screening length, as in SDTrimSP's manual (Mutzke et al., report IPP 2019-02).", "numerical_checks": "A sample of 89 pairs was searched again, about twice as widely. Atoms with open d shells are the hardest to search, and there is one such atom in 39 of those pairs, and two in 14. Of the sample's 1845 distances, the second search was over 0.05 eV lower at 5 (at worst by 0.08 eV, for Mg–La at 2.2 Å, or 4% of its energy of 2.11 eV), and the first at 4 (at worst by 0.12 eV, for Br–Zr at 2 Å, or 7.1% of its energy of -1.67 eV). At 24 test geometries of 12 pairs, a much finer grid, exact integrals on the same density, and dropping fewer nearly dependent functions each moved r²SCAN's repulsion by at most 0.004 eV, and at most 0.7%.", "lab_check": "This sort of pair hasn't been checked against measurements, which we have only for pairs of noble gases. Pairs of noble gases missed our check against 26 curves of 14 pairs, which were fitted to the scattering of fast beams between 1954 and 1974, and mostly come from one review (Leonas, Sov. Phys. Usp. 15, 266 (1973)). At the middles of those curves, from 0.4 to 78 eV, r²SCAN's closest approach is off by a mean 5.4% (the mark was 5%, the signed mean is +3.7% and the worst 13%), CCSD(T)'s by 5.4% and the ZBL formula's by 9.7%. In its changes between pairs, of a mean 0.61 Å, r²SCAN is off by 21% (the mark was a third), with the right sign in 219 of the 222 over 0.1 Å.", "doubts": ["All the methods lack spin–orbit coupling, which is strong in Ir. In rough tests of six pairs with W, Pt, Pb or Bi (smeared r²SCAN without spin, in the double-zeta basis), it raised the repulsion by 8 to 48% at 2 to 5 eV, and moved it by up to 5% near 35 eV, and by at most 0.6% over 200 eV. So the last few eV are probably too low, and the free atom's spin needn't be the real one's.", "Some of these results are doubtful; see the notes after them."], "free_atoms_in_r²SCAN": {"B": {"spin": 1, "highest_filled_level_eV": -4.58}, "Ir": {"spin": 3, "highest_filled_level_eV": -5.71}}, "energies_eV": [{"distance_Å": 0.2, "r²SCAN": 6119.8, "LDA": 6115.5, "PBE0": 6118.8, "ωB97M-V": 6119.2, "Hartree–Fock": 6117.3, "MP2": 6114.0, "CCSD(T)": 6115.2, "ZBL": 7005.7, "Kr–C": 6523.8, "Molière": 6355.1}, {"distance_Å": 0.25, "r²SCAN": 3744.1, "LDA": 3739.5, "PBE0": 3743.6, "ωB97M-V": 3744.4, "Hartree–Fock": 3743.7, "MP2": 3739.5, "CCSD(T)": 3740.9, "ZBL": 4334.5, "Kr–C": 4033.7, "Molière": 4027.0}, {"distance_Å": 0.3, "r²SCAN": 2451.1, "LDA": 2446.2, "PBE0": 2451.1, "ωB97M-V": 2452.1, "Hartree–Fock": 2453.6, "MP2": 2447.8, "CCSD(T)": 2449.6, "ZBL": 2837.4, "Kr–C": 2639.9, "Molière": 2726.1}, {"distance_Å": 0.35, "r²SCAN": 1661.4, "LDA": 1656.8, "PBE0": 1661.6, "ωB97M-V": 1662.4, "Hartree–Fock": 1665.0, "MP2": 1658.3, "CCSD(T)": 1660.4, "ZBL": 1936.8, "Kr–C": 1799.0, "Molière": 1931.5}, {"distance_Å": 0.4, "r²SCAN": 1153.5, "LDA": 1149.4, "PBE0": 1153.8, "ωB97M-V": 1154.3, "Hartree–Fock": 1156.9, "MP2": 1150.2, "CCSD(T)": 1152.4, "ZBL": 1366.0, "Kr–C": 1264.3, "Molière": 1413.2}, {"distance_Å": 0.45, "r²SCAN": 820.9, "LDA": 817.0, "PBE0": 821.2, "ωB97M-V": 821.6, "Hartree–Fock": 824.1, "MP2": 817.7, "CCSD(T)": 819.8, "ZBL": 989.1, "Kr–C": 910.7, "Molière": 1058.4}, {"distance_Å": 0.5, "r²SCAN": 598.0, "LDA": 594.3, "PBE0": 598.3, "ωB97M-V": 598.6, "Hartree–Fock": 601.1, "MP2": 595.2, "CCSD(T)": 597.1, "ZBL": 731.9, "Kr–C": 669.5, "Molière": 806.4}, {"distance_Å": 0.6, "r²SCAN": 333.8, "LDA": 330.1, "PBE0": 333.9, "ωB97M-V": 334.2, "Hartree–Fock": 337.0, "MP2": 331.9, "CCSD(T)": 333.5, "ZBL": 421.9, "Kr–C": 380.2, "Molière": 485.5}, {"distance_Å": 0.7, "r²SCAN": 192.7, "LDA": 189.1, "PBE0": 192.6, "ωB97M-V": 192.9, "Hartree–Fock": 195.9, "MP2": 191.5, "CCSD(T)": 192.7, "ZBL": 256.1, "Kr–C": 227.4, "Molière": 302.1}, {"distance_Å": 0.8, "r²SCAN": 112.2, "LDA": 109.4, "PBE0": 112.2, "ωB97M-V": 112.6, "Hartree–Fock": 115.2, "MP2": 111.4, "CCSD(T)": 112.7, "ZBL": 161.6, "Kr–C": 141.4, "Molière": 192.3}, {"distance_Å": 0.9, "r²SCAN": 64.45, "LDA": 61.78, "PBE0": 64.44, "ωB97M-V": 64.63, "Hartree–Fock": 67.7, "MP2": 63.61, "CCSD(T)": 64.99, "ZBL": 105.1, "Kr–C": 90.53, "Molière": 124.5}, {"distance_Å": 1.0, "r²SCAN": 35.53, "LDA": 33.1, "PBE0": 35.49, "ωB97M-V": 35.6, "Hartree–Fock": 38.85, "MP2": 34.55, "CCSD(T)": 35.97, "ZBL": 69.95, "Kr–C": 59.29, "Molière": 81.57}, {"distance_Å": 1.1, "r²SCAN": 18.34, "LDA": 16.09, "PBE0": 18.31, "ωB97M-V": 18.39, "Hartree–Fock": 21.68, "MP2": 17.38, "CCSD(T)": 18.79, "ZBL": 47.53, "Kr–C": 39.51, "Molière": 54.01}, {"distance_Å": 1.2, "r²SCAN": 8.018, "LDA": 5.872, "PBE0": 8.005, "ωB97M-V": 8.074, "Hartree–Fock": 11.48, "MP2": 7.036, "CCSD(T)": 8.468, "ZBL": 32.88, "Kr–C": 26.69, "Molière": 36.06}, {"distance_Å": 1.3, "r²SCAN": 1.816, "LDA": -0.264, "PBE0": 1.826, "ωB97M-V": 1.893, "Hartree–Fock": 5.452, "MP2": 0.775, "CCSD(T)": 2.245, "ZBL": 23.11, "Kr–C": 18.22, "Molière": 24.24}, {"distance_Å": 1.4, "r²SCAN": -1.821, "LDA": -3.855, "PBE0": -1.787, "ωB97M-V": -1.714, "Hartree–Fock": 1.741, "MP2": -2.953, "CCSD(T)": -1.431, "ZBL": 16.47, "Kr–C": 12.54, "Molière": 16.4}, {"distance_Å": 1.5, "r²SCAN": -3.93, "LDA": -5.815, "PBE0": -3.76, "ωB97M-V": -3.678, "Hartree–Fock": -0.418, "MP2": -5.058, "CCSD(T)": -3.481, "ZBL": 11.9, "Kr–C": 8.693, "Molière": 11.15}], "closest_approach": {"about": "The turning point of a head-on collision with that energy in the centre-of-mass frame, by interpolating each method's energies.", "values": [{"energy_eV": 1, "distance_Å": {"r²SCAN": 1.318, "LDA": 1.275, "PBE0": 1.319, "ωB97M-V": 1.32, "Hartree–Fock": 1.425, "MP2": 1.295, "CCSD(T)": 1.328, "ZBL": 2.401, "Kr–C": 2.117, "Molière": 2.148}, "formulas'_errors_in_%_of_r²SCAN's_distance": {"ZBL": 82.1, "Kr–C": 60.6, "Molière": 62.9}, "of_the_methods_but_Hartree–Fock": {"spread_in_%_of_r²SCAN's_distance": 4.1, "against_ZBL": "all stop the atoms closer together"}}, {"energy_eV": 3, "distance_Å": {"r²SCAN": 1.276, "LDA": 1.24, "PBE0": 1.276, "ωB97M-V": 1.278, "Hartree–Fock": 1.361, "MP2": 1.258, "CCSD(T)": 1.285, "ZBL": 1.971, "Kr–C": 1.799, "Molière": 1.848}, "formulas'_errors_in_%_of_r²SCAN's_distance": {"ZBL": 54.4, "Kr–C": 40.9, "Molière": 44.8}, "of_the_methods_but_Hartree–Fock": {"spread_in_%_of_r²SCAN's_distance": 3.5, "against_ZBL": "all stop the atoms closer together"}}, {"energy_eV": 10, "distance_Å": {"r²SCAN": 1.176, "LDA": 1.153, "PBE0": 1.176, "ωB97M-V": 1.177, "Hartree–Fock": 1.22, "MP2": 1.166, "CCSD(T)": 1.182, "ZBL": 1.555, "Kr–C": 1.462, "Molière": 1.528}, "formulas'_errors_in_%_of_r²SCAN's_distance": {"ZBL": 32.2, "Kr–C": 24.2, "Molière": 29.9}, "of_the_methods_but_Hartree–Fock": {"spread_in_%_of_r²SCAN's_distance": 2.4, "against_ZBL": "all stop the atoms closer together"}}, {"energy_eV": 30, "distance_Å": {"r²SCAN": 1.027, "LDA": 1.015, "PBE0": 1.027, "ωB97M-V": 1.027, "Hartree–Fock": 1.045, "MP2": 1.022, "CCSD(T)": 1.029, "ZBL": 1.226, "Kr–C": 1.17, "Molière": 1.246}, "formulas'_errors_in_%_of_r²SCAN's_distance": {"ZBL": 19.3, "Kr–C": 13.9, "Molière": 21.3}, "of_the_methods_but_Hartree–Fock": {"spread_in_%_of_r²SCAN's_distance": 1.4, "against_ZBL": "all stop the atoms closer together"}}, {"energy_eV": 100, "distance_Å": {"r²SCAN": 0.821, "LDA": 0.816, "PBE0": 0.821, "ωB97M-V": 0.822, "Hartree–Fock": 0.827, "MP2": 0.82, "CCSD(T)": 0.822, "ZBL": 0.912, "Kr–C": 0.877, "Molière": 0.951}, "formulas'_errors_in_%_of_r²SCAN's_distance": {"ZBL": 11.0, "Kr–C": 6.8, "Molière": 15.9}, "of_the_methods_but_Hartree–Fock": {"spread_in_%_of_r²SCAN's_distance": 0.7, "against_ZBL": "all stop the atoms closer together"}}, {"energy_eV": 300, "distance_Å": {"r²SCAN": 0.619, "LDA": 0.617, "PBE0": 0.619, "ωB97M-V": 0.619, "Hartree–Fock": 0.621, "MP2": 0.618, "CCSD(T)": 0.619, "ZBL": 0.667, "Kr–C": 0.645, "Molière": 0.702}, "formulas'_errors_in_%_of_r²SCAN's_distance": {"ZBL": 7.8, "Kr–C": 4.2, "Molière": 13.3}, "of_the_methods_but_Hartree–Fock": {"spread_in_%_of_r²SCAN's_distance": 0.4, "against_ZBL": "all stop the atoms closer together"}}, {"energy_eV": 1000, "distance_Å": {"r²SCAN": 0.4206, "LDA": 0.42, "PBE0": 0.4206, "ωB97M-V": 0.4207, "Hartree–Fock": 0.4211, "MP2": 0.4201, "CCSD(T)": 0.4204, "ZBL": 0.4482, "Kr–C": 0.4354, "Molière": 0.4602}, "formulas'_errors_in_%_of_r²SCAN's_distance": {"ZBL": 6.6, "Kr–C": 3.5, "Molière": 9.4}, "of_the_methods_but_Hartree–Fock": {"spread_in_%_of_r²SCAN's_distance": 0.2, "against_ZBL": "all stop the atoms closer together"}}, {"energy_eV": 3000, "distance_Å": {"r²SCAN": 0.2754, "LDA": 0.2753, "PBE0": 0.2754, "ωB97M-V": 0.2755, "Hartree–Fock": 0.2755, "MP2": 0.2753, "CCSD(T)": 0.2754, "ZBL": 0.2931, "Kr–C": 0.2843, "Molière": 0.2871}, "formulas'_errors_in_%_of_r²SCAN's_distance": {"ZBL": 6.4, "Kr–C": 3.2, "Molière": 4.2}, "of_the_methods_but_Hartree–Fock": {"spread_in_%_of_r²SCAN's_distance": 0.1, "against_ZBL": "all stop the atoms closer together"}}]}, "momentum_transfer_cross_section": {"about": "The classical scattering integral of 1 − cos θ over the impact area, at that energy in the centre-of-mass frame, by our own quadrature. A calculated curve counts only where it's positive, so the pair's attraction is left out. The nuclear stopping is the energy that the moving atom loses to one at rest, integrated over the impact area, and so is that area times half its loss in a head-on collision. It's for the elements' mean masses, and leaves out electronic stopping.", "values": [{"energy_eV": 100, "area_Å²": {"r²SCAN": 2.49, "LDA": 2.45, "PBE0": 2.49, "ωB97M-V": 2.49, "Hartree–Fock": 2.53, "MP2": 2.48, "CCSD(T)": 2.5, "ZBL": 3.15, "Kr–C": 2.91, "Molière": 3.38}, "formulas'_errors_in_%_of_r²SCAN's_area": {"ZBL": 26.4, "Kr–C": 16.8, "Molière": 35.9}, "nuclear_stopping": {"B on Ir": {"energy_in_the_laboratory_eV": 106, "eV_Å²": {"r²SCAN": 26.5, "ZBL": 33.5}}, "Ir on B": {"energy_in_the_laboratory_eV": 1878, "eV_Å²": {"r²SCAN": 471.0, "ZBL": 596.0}}}}, {"energy_eV": 300, "area_Å²": {"r²SCAN": 1.5, "LDA": 1.48, "PBE0": 1.5, "ωB97M-V": 1.5, "Hartree–Fock": 1.5, "MP2": 1.49, "CCSD(T)": 1.5, "ZBL": 1.75, "Kr–C": 1.63, "Molière": 1.93}, "formulas'_errors_in_%_of_r²SCAN's_area": {"ZBL": 16.9, "Kr–C": 8.9, "Molière": 29.3}, "nuclear_stopping": {"B on Ir": {"energy_in_the_laboratory_eV": 317, "eV_Å²": {"r²SCAN": 47.8, "ZBL": 55.9}}, "Ir on B": {"energy_in_the_laboratory_eV": 5634, "eV_Å²": {"r²SCAN": 850.0, "ZBL": 993.0}}}}, {"energy_eV": 1000, "area_Å²": {"r²SCAN": 0.729, "LDA": 0.727, "PBE0": 0.729, "ωB97M-V": 0.73, "Hartree–Fock": 0.731, "MP2": 0.727, "CCSD(T)": 0.728, "ZBL": 0.829, "Kr–C": 0.78, "Molière": 0.901}, "formulas'_errors_in_%_of_r²SCAN's_area": {"ZBL": 13.7, "Kr–C": 6.9, "Molière": 23.5}, "nuclear_stopping": {"B on Ir": {"energy_in_the_laboratory_eV": 1056, "eV_Å²": {"r²SCAN": 77.6, "ZBL": 88.3}}, "Ir on B": {"energy_in_the_laboratory_eV": 18781, "eV_Å²": {"r²SCAN": 1380.0, "ZBL": 1570.0}}}}, {"energy_eV": 3000, "area_Å²": {"r²SCAN": 0.334, "LDA": 0.334, "PBE0": 0.334, "ωB97M-V": 0.334, "Hartree–Fock": 0.334, "MP2": 0.334, "CCSD(T)": 0.334, "ZBL": 0.376, "Kr–C": 0.355, "Molière": 0.38}, "formulas'_errors_in_%_of_r²SCAN's_area": {"ZBL": 12.5, "Kr–C": 6.2, "Molière": 13.7}, "nuclear_stopping": {"B on Ir": {"energy_in_the_laboratory_eV": 3169, "eV_Å²": {"r²SCAN": 107.0, "ZBL": 120.0}}, "Ir on B": {"energy_in_the_laboratory_eV": 56344, "eV_Å²": {"r²SCAN": 1900.0, "ZBL": 2140.0}}}}]}, "electronic_states": {"about": "In r²SCAN. The screening is the energy as a share of the bare nuclei's repulsion. The spin is the excess of electrons with one spin over those with the other, or 2S. Where S² is well over S(S + 1), the determinant mixes several spin states, and its spin needn't be the true ground state's. Other methods' spins are given where their lowest configuration's differs. A dipole is positive if the second atom's end is. The next configuration's energy is over the lowest's, and is given only where one that was run lies within 1 eV. It has to differ in its numbers of σ, π, δ or φ electrons, or of doubly filled orbitals.", "values": [{"distance_Å": 0.2, "screening": 0.221, "electrons": "30 σ, 32 π, 16 δ, 4 φ", "spin": 0, "S²": 0.0, "highest_filled_level_eV": -3.63, "dipole_D": -1.96, "spin_in_other_methods": {"Hartree–Fock": 2}, "next_configuration_eV": 0.02, "starts_tried": 10}, {"distance_Å": 0.25, "screening": 0.169, "electrons": "30 σ, 32 π, 16 δ, 4 φ", "spin": 0, "S²": 0.0, "highest_filled_level_eV": -3.64, "dipole_D": -2.48, "spin_in_other_methods": {"Hartree–Fock": 2}, "next_configuration_eV": 0.08, "starts_tried": 11}, {"distance_Å": 0.3, "screening": 0.133, "electrons": "30 σ, 32 π, 16 δ, 4 φ", "spin": 0, "S²": 0.0, "highest_filled_level_eV": -3.69, "dipole_D": -3.13, "spin_in_other_methods": {"Hartree–Fock": 2}, "next_configuration_eV": 0.33, "starts_tried": 11}, {"distance_Å": 0.35, "screening": 0.105, "electrons": "30 σ, 32 π, 16 δ, 4 φ", "spin": 0, "S²": 0.0, "highest_filled_level_eV": -3.85, "dipole_D": -3.48, "next_configuration_eV": 0.74, "starts_tried": 7}, {"distance_Å": 0.4, "screening": 0.0832, "electrons": "30 σ, 32 π, 16 δ, 4 φ", "spin": 0, "S²": 0.0, "highest_filled_level_eV": -4.01, "dipole_D": -3.35, "starts_tried": 7}, {"distance_Å": 0.45, "screening": 0.0666, "electrons": "30 σ, 32 π, 16 δ, 4 φ", "spin": 0, "S²": 0.0, "highest_filled_level_eV": -4.1, "dipole_D": -3.16, "starts_tried": 7}, {"distance_Å": 0.5, "screening": 0.0539, "electrons": "30 σ, 32 π, 16 δ, 4 φ", "spin": 0, "S²": 0.0, "highest_filled_level_eV": -4.14, "dipole_D": -3.01, "starts_tried": 7}, {"distance_Å": 0.6, "screening": 0.0361, "electrons": "30 σ, 32 π, 16 δ, 4 φ", "spin": 0, "S²": 0.0, "highest_filled_level_eV": -4.21, "dipole_D": -2.78, "starts_tried": 8}, {"distance_Å": 0.7, "screening": 0.0243, "electrons": "30 σ, 32 π, 16 δ, 4 φ", "spin": 0, "S²": 0.0, "highest_filled_level_eV": -4.31, "dipole_D": -2.68, "starts_tried": 8}, {"distance_Å": 0.8, "screening": 0.0162, "electrons": "30 σ, 32 π, 16 δ, 4 φ", "spin": 2, "S²": 2.0, "highest_filled_level_eV": -3.88, "dipole_D": -0.75, "starts_tried": 9}, {"distance_Å": 0.9, "screening": 0.0105, "electrons": "30 σ, 32 π, 16 δ, 4 φ", "spin": 0, "S²": 0.34, "highest_filled_level_eV": -4.07, "dipole_D": 0.23, "spin_in_other_methods": {"Hartree–Fock": 2}, "next_configuration_eV": 0.42, "starts_tried": 12}, {"distance_Å": 1.0, "screening": 0.00641, "electrons": "30 σ, 32 π, 16 δ, 4 φ", "spin": 0, "S²": 0.0, "highest_filled_level_eV": -5.24, "dipole_D": 1.21, "starts_tried": 10}, {"distance_Å": 1.1, "screening": 0.00364, "electrons": "30 σ, 32 π, 16 δ, 4 φ", "spin": 0, "S²": 0.0, "highest_filled_level_eV": -4.92, "dipole_D": 1.74, "starts_tried": 10}, {"distance_Å": 1.2, "screening": 0.00174, "electrons": "30 σ, 32 π, 16 δ, 4 φ", "spin": 0, "S²": 0.0, "highest_filled_level_eV": -4.76, "dipole_D": 2.07, "next_configuration_eV": 0.98, "starts_tried": 13}, {"distance_Å": 1.3, "screening": 0.000426, "electrons": "30 σ, 32 π, 16 δ, 4 φ", "spin": 0, "S²": 0.0, "highest_filled_level_eV": -4.67, "dipole_D": 2.28, "next_configuration_eV": 0.57, "starts_tried": 14}, {"distance_Å": 1.4, "screening": -0.00046, "electrons": "30 σ, 32 π, 16 δ, 4 φ", "spin": 0, "S²": 0.0, "highest_filled_level_eV": -4.63, "dipole_D": 2.43, "spin_in_other_methods": {"Hartree–Fock": 2}, "next_configuration_eV": 0.2, "starts_tried": 16}, {"distance_Å": 1.5, "screening": -0.00106, "electrons": "31 σ, 32 π, 15 δ, 4 φ", "spin": 2, "S²": 2.02, "highest_filled_level_eV": -5.54, "dipole_D": 1.51, "spin_in_other_methods": {"LDA": 0, "PBE0": 0, "ωB97M-V": 0, "MP2": 0, "CCSD(T)": 0}, "next_configuration_eV": 0.11, "starts_tried": 16}]}, "convergence_with_the_basis": [{"distance_Å": 0.3, "r²SCAN_eV": {"double_zeta": 2461.7, "triple_zeta": 2451.1, "quadruple_zeta": 2449.5}, "triple_over_quadruple_in_%": 0.1}, {"distance_Å": 0.6, "r²SCAN_eV": {"double_zeta": 338.1, "triple_zeta": 333.8, "quadruple_zeta": 333.2}, "triple_over_quadruple_in_%": 0.2}, {"distance_Å": 1.0, "r²SCAN_eV": {"double_zeta": 36.63, "triple_zeta": 35.53, "quadruple_zeta": 35.33}, "triple_over_quadruple_in_%": 0.5}, {"distance_Å": 1.3, "r²SCAN_eV": {"double_zeta": 2.251, "triple_zeta": 1.816, "quadruple_zeta": 1.763}, "triple_over_quadruple_in_%": 3.0}], "against_VASP": {"about": "How close VASP's PAW files can come. These are other runs than those above: r²SCAN without spin and with Fermi smearing of 0.3 eV, for the pair and its atoms, so that both codes treat spin and occupations alike. The values are free energies. VASP had its PBE-made files, a cubic box of 11 Å and the stated cutoff. Its error is against PySCF with all electrons, and includes those of its frozen cores, its overlapping spheres, its cutoff and its box, and that of PySCF's basis. The box's reached 3.5% in tests with Cs, at 3 eV. VASP's error is given as a percentage only where the all-electron repulsion is over 3 eV. A null is a run that didn't converge or finish, as VASP's may not where its spheres overlap far.", "values": [{"distance_Å": 0.7, "all_electrons_eV": 192.0, "VASP_eV": {"B and Ir at 400 eV": 123.6, "B_h_GW and Ir_sv_GW at 900 eV": 146.5}, "error_in_%": {"B and Ir at 400 eV": -35.6, "B_h_GW and Ir_sv_GW at 900 eV": -23.7}}, {"distance_Å": 0.8, "all_electrons_eV": 111.8, "VASP_eV": {"B and Ir at 400 eV": 81.32, "B_h_GW and Ir_sv_GW at 900 eV": 93.07}, "error_in_%": {"B and Ir at 400 eV": -27.3, "B_h_GW and Ir_sv_GW at 900 eV": -16.8}}, {"distance_Å": 0.9, "all_electrons_eV": 63.67, "VASP_eV": {"B and Ir at 400 eV": 52.4, "B_h_GW and Ir_sv_GW at 900 eV": 56.77}, "error_in_%": {"B and Ir at 400 eV": -17.7, "B_h_GW and Ir_sv_GW at 900 eV": -10.8}}, {"distance_Å": 1.0, "all_electrons_eV": 34.82, "VASP_eV": {"B and Ir at 400 eV": 31.85, "B_h_GW and Ir_sv_GW at 900 eV": 32.7}, "error_in_%": {"B and Ir at 400 eV": -8.5, "B_h_GW and Ir_sv_GW at 900 eV": -6.1}}, {"distance_Å": 1.1, "all_electrons_eV": 17.6, "VASP_eV": {"B and Ir at 400 eV": 17.58, "B_h_GW and Ir_sv_GW at 900 eV": 17.1}, "error_in_%": {"B and Ir at 400 eV": -0.1, "B_h_GW and Ir_sv_GW at 900 eV": -2.8}}, {"distance_Å": 1.2, "all_electrons_eV": 7.229, "VASP_eV": {"B and Ir at 400 eV": 7.947, "B_h_GW and Ir_sv_GW at 900 eV": 7.159}, "error_in_%": {"B and Ir at 400 eV": 9.9, "B_h_GW and Ir_sv_GW at 900 eV": -1.0}}, {"distance_Å": 1.3, "all_electrons_eV": 0.959, "VASP_eV": {"B and Ir at 400 eV": 1.656, "B_h_GW and Ir_sv_GW at 900 eV": 0.961}}, {"distance_Å": 1.4, "all_electrons_eV": -2.763, "VASP_eV": {"B and Ir at 400 eV": -2.271, "B_h_GW and Ir_sv_GW at 900 eV": -2.766}}, {"distance_Å": 1.5, "all_electrons_eV": -4.857, "VASP_eV": {"B and Ir at 400 eV": -4.55, "B_h_GW and Ir_sv_GW at 900 eV": -4.865}}, {"distance_Å": 1.6, "all_electrons_eV": -5.901, "VASP_eV": {"B and Ir at 400 eV": -5.718, "B_h_GW and Ir_sv_GW at 900 eV": -5.907}}, {"distance_Å": 1.8, "all_electrons_eV": -6.226, "VASP_eV": {"B and Ir at 400 eV": -6.157, "B_h_GW and Ir_sv_GW at 900 eV": -6.221}}, {"distance_Å": 2.0, "all_electrons_eV": -5.513, "VASP_eV": {"B and Ir at 400 eV": -5.482, "B_h_GW and Ir_sv_GW at 900 eV": -5.504}}]}, "notes_on_the_results": {"doubts": ["At 1.4, 1.5 Å MP2 is over 1.5 eV and over 10% from CCSD(T), so its second order isn't enough there."]}, "run_times": ["a free atom's levels in PySCF, in r²SCAN and then Hartree–Fock, to choose its frozen core, 2 runs (1 atoms): 2 to 10 s each on 16 vCPUs (AMD EPYC).", "all-electron runs of a free atom in PySCF: a search of its configurations in r²SCAN, and then LDA, PBE0, ωB97M-V, Hartree–Fock, MP2 and CCSD(T), 2 runs (1 atoms): 6 to 357 s each on 16 vCPUs (AMD EPYC).", "all-electron runs of the pair at each distance in PySCF: a search of its configurations in r²SCAN, and then LDA, PBE0, ωB97M-V, Hartree–Fock, MP2 and CCSD(T) (2 atoms): 4,264 s on 32 vCPUs (Intel Xeon).", "a search of the pair's configurations, in all-electron Hartree–Fock in PySCF (2 atoms): 1,849 s on 16 vCPUs (Intel Xeon).", "all-electron runs of a free atom in PySCF, from each high-spin filling of its s and d orbitals: r²SCAN, LDA, PBE0, ωB97M-V, Hartree–Fock, MP2 and CCSD(T) (1 atoms): 958 s on 16 vCPUs (AMD EPYC).", "all-electron r²SCAN single points without spin in PySCF, of the pair and its atoms (2 atoms): 70 s on 16 vCPUs (AMD EPYC)."]}